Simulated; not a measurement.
{"formula": "Ca2ZnSn", "space_group": "P2_1/m", "property": "optical response and colour of a metal", "method": {"name": "r²SCAN", "program": "dft", "known_error": "In our tests on 21 metals, its reflectance near 633 nm missed the measured one by 4 percentage points in the median, but by 19 to 28 in copper, TiN and AuAl₂, and in an earlier test by 38 in VN."}, "notes": ["The spectrum is that of independent particles, without local fields or spin–orbit coupling. The free electrons' damping isn't calculated, but taken as 0.1 eV. The transitions between bands are smeared by 0.1 eV, and their lifetimes, which would smooth peaks and dips, are left out.", "A reflectance is a flat surface's at normal incidence, and the colour is that of its mirror reflection in daylight. They and ε are means over polarisations. The film is free-standing and has that mean ε, and the sunlight is AM1.5G. The sphere is far smaller than the wavelength, and a value for a range is a mean over photon energy."], "caution": "The crystal's structure or ground state is in some doubt; see the notes after the results.", "values": {"unscreened_plasma_energy_of_free_electrons_eV": null, "polarisation_of_plasmon_and_onset": "none, as they are those of the mean ε", "lowest_plasmon_eV": null, "interband_onset_eV": 0.3, "reflectance_percent": {"450 nm": 53, "550 nm": 58, "633 nm": 61, "650 nm": 62}, "permittivity_at_633_nm": {"ε1": -4.1, "ε2": 21}, "interband_ε2": {"0.5 eV": 5.5, "0.75 eV": 15, "1 eV": 26, "1.25 eV": 36, "1.5 eV": 29, "2 eV": 20, "3 eV": 9.2, "5 eV": 5.7}, "plasmonic_quality_−ε1/ε2_at_633_nm": 0.19, "colour_CIELAB": {"L*": 80, "a*": 2, "b*": 4, "C*": 4}, "sunlight_absorbed_by_an_opaque_piece_percent": 43, "daylight_through_a_10_nm_film_percent": 26, "width_of_hyperbolic_range_eV": 0.0, "absorption_of_a_small_sphere_in_water_um2_per_um3": {"400 to 700 nm": 21, "700 to 1350 nm": 3.0}, "mean_interband_ε2_from_800_to_2500_nm": 24}, "structure": {"cell": {"a": 6.251, "b": 4.562, "c": 8.257, "beta": 109.35}, "sites": [["Ca", "2e", 0.2082, 0.25, 0.4185], ["Ca", "2e", 0.21, 0.25, 0.9356], ["Zn", "2e", 0.6428, 0.25, 0.7871], ["Sn", "2e", 0.6484, 0.25, 0.2867]], "relaxed_in": "r²SCAN", "starting_structure": "a guess, made by putting other elements into a known structure and scaling its cell"}, "ground_state": {"method": "r²SCAN", "program": "dft", "energy_above_hull_meV_per_atom": 47, "magnetic_order": "none"}, "notes_on_the_results": {"notes": ["In this method it is a semimetal, whose few free carriers depend on how the Fermi level is smeared. Their plasma energy comes out about 0.7 eV (0.9 nearly perpendicular to the ab plane, 0.6 at 5° from a and 0.4 along b), which is too rough to count as a value, and the plasmon gets none either.", "Up to 8 eV, the mean ε₂ of the transitions between bands has a local peak of 36 at 1.2 eV. It first reaches 1 at 0.30 eV.", "At 633 nm, by axis, ε is −11 + 25i along b, −8.8 + 13i at 3° from c and 7.2 + 26i nearly perpendicular to the bc plane. Depending on the polarisation, the reflectance runs from 54 to 66%, a contrast of 12 points.", "The absorption of a small sphere of it in water has no strong, clear peak between 0.5 and 5 eV, but rises to 75 μm² per μm³ by 5 eV. The sphere's plasmon needs ε₁ near −3.5 and a small ε₂.", "From 3.85 eV to 5.31 eV, ε₁ is negative for one polarisation and positive for another, and that is the widest of several such stretches. But to count as hyperbolic it has to be larger in size than ε₂ in both, and no such range is 0.05 eV wide. Within that stretch it comes nearest at 4.76 eV, where ε is −1.8 + 5.2i along b and 1.0 + 4.4i along c.", "The remaining notes are on the crystal's structure and ground state.", "The ground state's bands, in r²SCAN, touch or overlap only slightly, and that functional can close a real gap."]}, "run_times": {"this_property": ["r²SCAN single point with independent-particle optics (8 atoms, 270 k-points, 135-point k-mesh for the optics, 127 bands, k·p interpolation between the k-points): 3.4 min on 4 vCPUs (Intel Xeon)."]}}